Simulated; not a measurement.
{"formula": "La2Ir5Ga4", "space_group": "Fmmm", "property": "relaxed structure and formation energy", "method": {"name": "r²SCAN", "program": "our DFT code", "known_error": "On alloys and other crystals with few anions or none in our tests, it missed measured formation enthalpies by 0.05 eV per atom and volumes by 1.5% on average. Its competing phases and elements may have used any of our builds. Put on one zero, their energies agreed within 0.13 meV per atom in nine of ten, but about one magnetic run in fifty ended in another state."}, "notes": ["A learned potential took the relaxation's first steps, and DFT finished it. No distortion of lower symmetry was looked for, except any that an order of spins or orbitals brings, so the crystal may be unstable against one.", "The values with spin–orbit coupling rest on a further run, with no atom moved. All the others leave it out. In our tests on six compounds, our DFT code and VASP differed by 0.01 eV per atom on average in the coupling's effect on the formation energy.", "The hull is built from a list of measured and predicted phases of these elements, in the same method. Most of those were relaxed by a learned potential and then loosely by DFT, which in a few left the potential's cell as it was.", "In our tests the cohesive energies of 22 transition metals missed by 0.4 eV per atom on average, and a compound carries its elements' errors in proportion.", "The states at the Fermi level are averaged over about 0.1 eV.", "A label such as Ir1 counts that element's sites, in the structure's order.", "The formation energy is relative to double hcp La, fcc Ir and α-Ga.", "Our list of phases has no other structure of this formula, so none was compared."], "structure": {"cell": {"a": 5.719, "b": 9.693, "c": 14.888}, "sites": [["La", "8i", 0, 0, 0.3753], ["Ir", "4a", 0, 0, 0], ["Ir", "8e", 0.25, 0.25, 0], ["Ir", "8f", 0.25, 0.25, 0.25], ["Ga", "16m", 0, 0.1585, 0.13]], "relaxed_in": "r²SCAN", "before_relaxation": {"source": "a calculated one from the Alexandria database", "space_group": "Fmmm", "cell": {"a": 5.755, "b": 9.717, "c": 15.079}, "sites": [["La", "8i", 0, 0, 0.3764], ["Ir", "4a", 0, 0, 0], ["Ir", "8e", 0.25, 0.25, 0], ["Ir", "8f", 0.25, 0.25, 0.25], ["Ga", "16m", 0, 0.1583, 0.1301]]}}, "values": {"formation_energy_eV_per_atom": -0.746, "energy_above_hull_meV_per_atom": 36, "cohesive_energy_eV_per_atom": 5.73, "band_gap_eV": 0.0, "states_at_fermi_level_per_eV_per_atom": 0.42, "unenhanced_sommerfeld_coefficient_mJ_per_K2_per_mol_of_atoms": 0.98, "density_g_per_cm3": 12.21, "volume_Å3_per_atom": 18.76, "magnetic_order": "none", "formation_energy_with_spin_orbit_eV_per_atom": -0.731, "band_gap_with_spin_orbit_eV": 0.0, "states_at_fermi_level_with_spin_orbit_per_eV_per_atom": 0.45, "dimensions_of_bonding": 3, "is_polar": false, "nearest_neighbours_Å": {"Ir–Ga": 2.45, "La–Ga": 3.25}, "neighbours": {"La": "8 Ga (4 at 3.25, 2 at 3.31 and 2 at 3.96 Å), 10 Ir (4 at 3.37, 4 at 3.38 and 2 at 3.41 Å) and 1 La at 3.71 Å", "Ir1": "4 Ga at 2.47 Å, 4 Ir at 2.81 Å and 4 La at 3.41 Å [icosahedron]", "Ir2": "4 Ga at 2.56 Å, 4 Ir (2 at 2.81 and 2 at 2.86 Å) and 4 La at 3.37 Å", "Ir3": "4 Ga at 2.45 Å, 2 Ir at 2.86 Å and 4 La at 3.38 Å", "Ga": "5 Ir (2 at 2.45, 1 at 2.47 and 2 at 2.56 Å), 3 Ga (1 at 3.07 and 2 at 3.37 Å) and 4 La (2 at 3.25, 1 at 3.31 and 1 at 3.96 Å) [1 more Ga at 3.87 Å]"}, "lowest_mixture_of_other_formulas": [{"formula": "LaIr3Ga2", "space_group": "P6/mmm", "share_of_atoms": 0.545, "formation_energy_eV_per_atom": -0.749, "structure_is_by_analogy": true}, {"formula": "LaIr2Ga2", "space_group": "P4/nmm", "share_of_atoms": 0.455, "formation_energy_eV_per_atom": -0.823, "structure_is_from": "OQMD"}], "energy_above_that_mixture_meV_per_atom": 36}, "notes_on_the_results": {"notes": ["No lower state came from starting with parallel or opposed spins."]}, "run_times": {"relaxation_and_ground_state": ["The learned potential PET-MAD, first guess at the structure, which DFT may not use (11 atoms): 11 s on 4 vCPUs (Intel Xeon).", "Our DFT code, r²SCAN single point, 9 runs (11 atoms): from 12 s (192 k-points, light settings) to 32 s (448 k-points) on 4 vCPUs (AMD EPYC), summing to 3.1 min.", "Our DFT code, r²SCAN single point, 4 runs (spin-polarised, light settings): from 12 s (11 atoms, 189 k-points) to 30 s (22 atoms, 96 k-points) on 16 vCPUs (AMD EPYC), summing to 87 s.", "Our DFT code, r²SCAN relaxation (11 atoms, 192 k-points, 5 steps): 10 s on 16 vCPUs (AMD EPYC).", "Our DFT code, r²SCAN single point with band energies (11 atoms, 245 k-points, bands at 198 k-points): 21 s on 16 vCPUs (AMD EPYC).", "Our DFT code, r²SCAN single point with density of states (11 atoms, 5×5×5 k-mesh, 10×10×10 k-mesh for the density of states): 12 s on 16 vCPUs (AMD EPYC).", "Our DFT code, r²SCAN+SOC single point with density of states (11 atoms, 5×5×5 k-mesh, 10×10×10 k-mesh for the density of states): 36 s on 16 vCPUs (AMD EPYC).", "Together these used 58 vCPU-minutes."]}}